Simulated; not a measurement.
{"formula": "PbS", "space_group": "Fm-3m", "property": "infrared spectrum", "method": {"name": "r²SCAN+rVV10, from the harmonic vibrations at Γ and the Born charges, with the response to a field in r²SCAN", "program": "dft", "known_error": "In our tests of r²SCAN on 200 measured infrared and Raman lines of 41 crystals, half of the frequencies were within 1.6% and nine in ten within 7%, soft ones worst, but no intensity was compared with a measurement."}, "notes": ["By symmetry, the optical modes are T1u, seen in infrared spectra alone.", "The lines are at their harmonic, transverse frequencies. Stability away from Γ wasn't calculated. Intensities are areas, averaged over directions and for a mole of the formula as it's written. A relative one has the largest as 100. Only the main shares of the kinetic energy are given.", "The remaining notes are on the crystal's structure and ground state.", "The ground state's two gaps alone don't show whether spin–orbit coupling has inverted the bands.", "Without spin–orbit coupling, the gap in r²SCAN+rVV10 of a compound of Pb, Bi or Po can be far wider than the real one, as it is in PbTe and Bi₂Te₃.", "With spin–orbit coupling a gap in r²SCAN+rVV10 is usually too narrow, unless the bands are inverted, so it needn't be nearer the real one than the gap without."], "caution": "Some of these results are doubtful; see the notes after them.", "values": {"infrared_active_lines": 1, "strongest_line_cm-1": 61, "its_intensity_km_per_mol": 2100, "total_intensity_km_per_mol": 2100, "highest_polar_longitudinal_frequency_cm-1": 225, "lines": [{"frequency_cm-1": 61, "symmetry": "T1u", "relative_intensity": 100, "raman_active": false, "kinetic_energy": "S 87%"}]}, "measured": ["The measured highest zone-centre phonon that isn't an LO mode is 65 cm⁻¹, at 300 K (quoted by Zhang et al., Physical Review B, 2009).", "A measured frequency includes anharmonicity, which a harmonic one leaves out, and a mode that the measurement doesn't see can lie higher.", "Measured: zone-centre LO phonon 212 cm⁻¹ (NaCl type, 300 K).", "Measured: zone-centre LO phonon 223 cm⁻¹ (cubic)."], "structure": {"cell": {"a": 5.941}, "sites": [["Pb", "4a", 0, 0, 0], ["S", "4b", 0.5, 0.5, 0.5]], "relaxed_in": "r²SCAN+rVV10", "starting_structure": "a calculated one from the Materials Project"}, "ground_state": {"method": "r²SCAN+rVV10", "program": "dft", "energy_above_hull_meV_per_atom": 0, "magnetic_order": "none"}, "notes_on_the_results": {"notes": ["The Born charges, as means over directions and each element's atoms, are 4.47 for Pb and −4.47 for S. A flat surface's strongest phonon polariton, at which the permittivity is −1, lies at 218 cm⁻¹.", "Spin–orbit coupling more than halves the gap in r²SCAN+rVV10, so these values, which leave it out, may be far off.", "The remaining notes are on the crystal's structure and ground state.", "The crystal's relaxation began in space group Pnma with 8 atoms in the primitive cell, and ended within 0.03 Å of the higher symmetry of space group Fm-3m."]}, "run_times": {"this_property": ["r²SCAN+rVV10 finite-difference Γ-point phonons with their ground state (2 atoms, 9×9×9 k-mesh): 12 s on 4 vCPUs (Intel Xeon).", "r²SCAN+rVV10 finite-difference Γ-point phonons with their ground state (2 atoms, 14×14×14 k-mesh): 13 s on 16 vCPUs (Intel Xeon).", "r²SCAN DFPT permittivity and Born charges with their ground state (2 atoms, 9×9×9 k-mesh, further k-points of its own for the field's response): 24 s on 4 vCPUs (AMD EPYC).", "Together these used 5.9 vCPU-minutes."]}}